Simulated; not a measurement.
{"formula": "TaW", "space_group": "Imma", "property": "electron–phonon coupling and superconductivity", "method": {"name": "Harmonic phonons and their coupling to the electrons by linear response in PBEsol, with spin–orbit coupling, and then the isotropic Eliashberg equations, with an assumed μ* of 0.13, the conventional value (arXiv:cond-mat/9604124), which we take at the phonons' root mean square energy", "program": "dft", "known_error": "In our tests on 11 heavy superconductors it gave 0.4 to 3.4 times the measured transition temperatures, and typically 0.8 times."}, "notes": ["The mesh of phonons stands for a supercell 11 Å wide. The electrons' smearing of 0.4 eV, with which the phonons were calculated, can hide a weak charge-density wave. For the sums over the Fermi surface, the phonons and their coupling were interpolated onto a much denser mesh.", "With an eighth of the points on the mesh for the Fermi surface, λ comes out within 1%. The full mesh's density of states is within 3% of the converged one. The phonons' own mesh wasn't refined. At q = (0, 0.5, 0.5) and q = (0.5, 0, 0.5) in the reciprocal axes of the cell that is given, where a distortion would double the primitive cell, the phonons are merely interpolated, so an instability there could be missed.", "A transition temperature of zero means that none was found down to 0.1 K.", "It's in PBEsol since we don't run r²SCAN's linear response with spin–orbit coupling."], "caution": "Some of these results are doubtful; see the notes after them.", "values": {"electron_phonon_coupling_lambda": 0.31, "lambda_by_the_element_that_moves": {"Ta": 0.16, "W": 0.15}, "three_lowest_branches_share_of_lambda_percent": 32, "most_strongly_coupled_share_of_the_zone_that_gives_half_of_lambda_percent": 42, "superconducting_temperature_K": 0.0, "superconducting_temperature_at_other_mu_star_K": {"0.10": 0.13, "0.16": 0}, "superconducting_temperature_anisotropic_K": 0.0, "sommerfeld_coefficient_with_phonon_enhancement_mJ_per_K2_per_mol_of_formula_units": 4.2, "states_of_both_spins_at_fermi_level_per_eV_per_atom": 0.68, "plasma_energy_eV": 6.7, "root_mean_square_fermi_speed_1e6_m_per_s": 0.65, "coupling_weighted_logarithmic_mean_phonon_energy_meV": 17, "coupling_weighted_root_mean_square_phonon_energy_meV": 18, "lambda_times_mean_square_phonon_energy_meV2": 110, "phonon_energy_below_which_half_of_lambda_lies_meV": 18, "highest_phonon_energy_meV": 25}, "structure": {"cell": {"a": 3.219, "b": 4.527, "c": 9.244}, "sites": [["Ta", "4e", 0, 0.25, 0.12], ["W", "4e", 0, 0.25, 0.6306]], "relaxed_in": "r²SCAN", "starting_structure": "a calculated one from the Open Quantum Materials Database"}, "ground_state": {"method": "r²SCAN", "program": "dft", "energy_above_hull_meV_per_atom": 0, "magnetic_order": "none"}, "notes_on_the_results": {"notes": ["The values aren't for the structure given, but for the one to which it relaxes again in PBEsol without spin–orbit coupling, where its volume is 1.8% smaller."]}, "run_times": {"this_property": ["PBEsol single point (4 atoms, 128 k-points): 5 s on 4 vCPUs (AMD EPYC).", "PBEsol relaxation (4 atoms, 512 k-points, 6 steps): 12 s on 4 vCPUs (AMD EPYC).", "PBEsol relaxation (4 atoms, 3,456 k-points, 7 steps): 16 s on 16 vCPUs (AMD EPYC).", "PBEsol+SOC DFPT electron–phonon coupling with its ground state, Boltzmann resistivity and Eliashberg equations (4 atoms, 432 k-points, 16-point q-mesh, 8,192-point fine k- and q-mesh): 90 min on 60 vCPUs (Intel Xeon).", "Together these used 90 vCPU-hours."]}}